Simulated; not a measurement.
{"formula": "Eu2YTaO6", "space_group": "P2_1/c", "property": "magnetic ordering temperature, exchange couplings and magnons", "method": {"name": "r²SCAN+U (U = 5.4 eV on Eu) linear response, with a classical Monte Carlo", "program": "The DFT code and UppASD 6.0.2", "known_error": "It gave 0.5 to 2.9 times the measured one, and came within a quarter for none."}, "notes": ["The spins are turned slightly, with all the electrons free to relax, and the energy is mapped on E = −Σ J e·e over pairs of unit vectors, so a positive J favours parallel spins.", "The magnons are from linear spin-wave theory without anisotropy.", "The Curie–Weiss temperature is much rougher than an ordering temperature, and can have the wrong sign where couplings compete.", "A coupling's neighbours are the number of such pairs that an atom of its first site has, on average.", "With the same couplings, quantum spins S would have mean-field and Curie–Weiss temperatures (S + 1)/S times as large as these classical ones.", "The model leaves out the spins' dipolar energy, which matters where they order at a few kelvin.", "With a U the couplings and magnons may still be too strong. Classical spins order too low, which can hide that in the temperature.", "The values leave out spin–orbit coupling.", "The remaining notes are on the crystal's structure and ground state.", "r²SCAN can make the volume of a compound of divalent Eu 5% too small.", "r²SCAN puts europium's filled 4f states too high, so the real gap may be much wider than r²SCAN's.", "With spin–orbit coupling a gap in r²SCAN is usually too narrow, so it needn't be nearer the real one than the gap without.", "r²SCAN can choose the wrong magnetic order, or give one to a crystal that really has none."], "caution": "The crystal's structure or ground state is in some doubt; see the notes after the results.", "structure": {"cell": {"a": 5.759, "b": 5.888, "c": 10.001, "beta": 124.89}, "sites": [["Eu", "4e", 0.2625, 0.0464, 0.7497], ["Y", "2a", 0, 0, 0], ["Ta", "2d", 0.5, 0, 0.5], ["O", "4e", 0.1729, 0.029, 0.2658], ["O", "4e", 0.2702, 0.6947, 0.0472], ["O", "4e", 0.3613, 0.2235, 0.0522]], "relaxed_in": "r²SCAN", "starting_structure": "a guess, made by putting other elements into another crystal's structure, and relaxing or resizing it with learned potentials"}, "values": {"neel_temperature_K": 4.3, "mean_field_temperature_K": 5.0, "curie_weiss_temperature_K": 2.3, "model_keeps_the_order": true, "magnon_bandwidth_meV": 0.48, "fastest_magnon_speed_km_per_s": 0.098, "mean_spins_with_what_they_induce_μB": {"Eu": 7.0}, "chief_couplings": [{"pair": "Eu–Eu", "distance_Å": 4.02, "neighbours": 2, "spins": "opposed", "J_meV": -0.07}, {"pair": "Eu–Eu", "distance_Å": 4.14, "neighbours": 1, "spins": "opposed", "J_meV": -0.08}, {"pair": "Eu–Eu", "distance_Å": 4.14, "neighbours": 1, "spins": "opposed", "J_meV": 0.0}, {"pair": "Eu–Eu", "distance_Å": 5.55, "neighbours": 2, "spins": "parallel", "J_meV": 0.08}, {"pair": "Eu–Eu", "distance_Å": 5.76, "neighbours": 2, "spins": "parallel", "J_meV": 0.11}, {"pair": "Eu–Eu", "distance_Å": 5.89, "neighbours": 2, "spins": "parallel", "J_meV": 0.08}, {"pair": "Eu–Eu", "distance_Å": 6.1, "neighbours": 2, "spins": "parallel", "J_meV": 0.08}]}, "ground_state": {"method": "r²SCAN", "program": "dft", "energy_above_hull_meV_per_atom": 0, "magnetic_order": "antiferromagnetic"}, "notes_on_the_results": {"notes": ["Europium's couplings are weak, so they can be sensitive to the PAW data, to the U, and to the orbitals on which that acts, which here are orthogonalised pseudo-atomic ones.", "In this calculation it is an insulator.", "All of one atom's couplings add up to: Eu +1.30 meV. In such a sum each counts as positive where it favours this order. The model fades them out between 7 and 14 Å, and each sum is of the faded ones, though the chief couplings are given whole. Couplings that aren't listed change these sums markedly. In the model, parallel spins lie 0.35 meV per spin above this order, with the structure held.", "In the model this order is stable against every small turn, so no spiral, canting or other order lies lower.", "The response is on a k-mesh of 64 points, with a smearing of 0.05 eV.", "The remaining notes are on the crystal's structure and ground state.", "Learned potentials relaxed some other structures of this formula and put them higher, and DFT didn't calculate them, so one may still be lower.", "Going by its formulas, the lowest mixture of competing phases holds more trivalent Eu than the crystal does. r²SCAN binds that ion too weakly, and so puts the crystal too low against that mixture."]}, "run_times": {"this_property": ["r²SCAN+U single point (20 atoms, 60 k-points, spin-polarised, light settings): 15 s on 16 vCPUs (Intel Xeon).", "r²SCAN+U single point with exchange couplings (20 atoms, 64 k-points, spin-polarised): 7.4 min on 16 vCPUs (Intel Xeon).", "UppASD, classical Heisenberg Monte Carlo temperature scan with the model's ground state and spin waves (4 spins and 332 couplings per cell, supercells of some thousands of spins): 1.9 min on 2 vCPUs (AMD EPYC).", "Together these used 2.1 vCPU-hours."]}}